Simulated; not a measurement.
{"material": "amorphous Si₀.₉Nb₀.₁O₂.₀₅ on Si", "family": "amorphous insulators on silicon, germanium and other cubic channels", "design": {"channel": "Si", "host": "Si", "guest": "Nb", "share": 0.1, "nitrogen": 0}, "what": "one cell of amorphous Si₀.₉Nb₀.₁O₂.₀₅", "formula": "Nb4O76Si33", "method": "Quenched from the melt with the learned potential PET-MAD, which also gave the vibrations, and relaxed with its cell in r²SCAN (our DFT code). The gap with vibrations is from one snapshot, so its difference from the gap at rest is noisy. A gap is at Γ. It passes over one filled level for every 20 anions, and up to as many empty ones that are spread over fewer than ten atoms. The optical permittivity is from r²SCAN in VASP.", "check_against_measurements": {"summary": "This method failed its check, against internal photoemission from one group on 12 channels and photoemission from seven groups on silicon. Between channels, a change in the insulator's conduction edge over the channel's valence edge was 0.68 eV off (root mean square), where 0.5 was allowed and predicting no change gives 0.70. A change of insulator was 0.69 eV off for electrons, against 0.64, and 0.87 for holes, against 0.92. Without silica, both were about twice as far off as predicting no change. Against internal photoemission, the conduction edges of insulators other than silica lay 0.5 eV too low on silicon, on average, and 0.5 eV too high on germanium. Barriers for holes were 0.7 eV too high on average, and Al₂O₃'s and HfO₂'s on silicon 0.9 to 2.3 eV too high. Nine of the alloy channels weren't compared, SiGe among them. The channel's gap, which the barrier for electrons subtracts, is unchecked, as are the density, the permittivity and the bonds.", "properties": {}}, "caveats": ["By our own rule, a cell is partly crystallised if its cations' strongest Bragg peak is over half a perfect crystal's. Glassy ones have 0.15 to 0.4 of it, and some lie between.", "The hybrid's gaps of these glasses can miss those of real films by about 2 eV either way. Silica's is 9.9 eV against a measured 8.9 (Afanas'ev and Stesmans, 2000)."], "quench_ps": 13.8, "partly_crystallised": false, "density_g_cm3": 2.323, "optical_permittivity_zz": 2.188, "gap_ev": {"r2scan": 4.96, "hse06": 6.144, "dielectric_dependent_pbe0": 9.01, "dielectric_dependent_pbe0_with_vibrations": 8.777}, "cations": {"Nb": {"anions_around": 5.25, "median_bond_angstrom": 1.929}, "Si": {"anions_around": 4.0, "median_bond_angstrom": 1.62}}, "largest_force_left_ev_angstrom": 0.032, "structure_from_learned_potential": {"lattice_angstrom": [[12.165, 0.0, 0.0], [0.0, 12.165, 0.0], [0.0, 0.0, 12.165]], "sites_fractional": [["O", 0.2525, 0.885, 0.4501], ["O", 0.8798, 0.3796, 0.5455], ["O", 0.5618, 0.6582, 0.6769], ["O", 0.2934, 0.3273, 0.7947], ["Si", 0.8972, 0.7939, 0.9], ["Si", 0.5963, 0.1042, 0.5543], ["Si", 0.6131, 0.5452, 0.6289], ["Si", 0.318, 0.173, 0.2938], ["O", 0.4153, 0.4181, 0.373], ["O", 0.7756, 0.1075, 0.8162], ["O", 0.7368, 0.525, 0.8633], ["Si", 0.561, 0.9331, 0.0716], ["O", 0.395, 0.9087, 0.6135], ["O", 0.65, 0.6058, 0.0548], ["O", 0.6029, 0.374, 0.9296], ["Si", 0.0407, 0.1919, 0.8527], ["Si", 0.2599, 0.6394, 0.7207], ["O", 0.0624, 0.7136, 0.1281], ["O", 0.8645, 0.1909, 0.6401], ["Si", 0.2726, 0.2595, 0.9073], ["O", 0.1229, 0.9181, 0.1477], ["Si", 0.7773, 0.0958, 0.366], ["O", 0.3311, 0.9068, 0.2421], ["Si", 0.3767, 0.3361, 0.1127], ["O", 0.918, 0.8785, 0.1867], ["O", 0.2238, 0.7226, 0.624], ["Si", 0.2901, 0.3908, 0.678], ["O", 0.4271, 0.0982, 0.2749], ["O", 0.2401, 0.5951, 0.1772], ["O", 0.5593, 0.1663, 0.9135], ["O", 0.7504, 0.321, 0.7789], ["O", 0.5364, 0.6582, 0.8889], ["O", 0.4319, 0.6233, 0.2856], ["Si", 0.8685, 0.51, 0.5723], ["O", 0.1437, 0.6176, 0.7808], ["O", 0.5935, 0.985, 0.6151], ["O", 0.0617, 0.4141, 0.0725], ["O", 0.4657, 0.987, 0.9947], ["O", 0.9528, 0.284, 0.8959], ["Si", 0.9186, 0.887, 0.3216], ["Si", 0.4427, 0.9662, 0.282], ["Si", 0.4569, 0.0827, 0.9016], ["O", 0.0406, 0.9284, 0.3575], ["O", 0.4031, 0.4589, 0.1495], ["O", 0.9912, 0.8412, 0.9822], ["O", 0.8895, 0.5688, 0.4552], ["O", 0.3215, 0.2313, 0.4107], ["O", 0.5515, 0.5304, 0.5131], ["Si", 0.5897, 0.2624, 0.0003], ["O", 0.8178, 0.7039, 0.9595], ["Si", 0.133, 0.2392, 0.6137], ["Si", 0.9696, 0.6552, 0.3978], ["O", 0.2596, 0.5729, 0.4463], ["O", 0.0588, 0.6998, 0.4865], ["O", 0.9866, 0.0711, 0.8637], ["O", 0.4933, 0.2756, 0.0898], ["O", 0.4316, 0.6596, 0.0775], ["Si", 0.0101, 0.6099, 0.7731], ["Nb", 0.957, 0.4194, 0.9799], ["O", 0.9578, 0.5542, 0.663], ["Si", 0.374, 0.585, 0.1717], ["Si", 0.7601, 0.5844, 0.9823], ["O", 0.0772, 0.2018, 0.7266], ["Si", 0.9078, 0.25, 0.5286], ["O", 0.8974, 0.7612, 0.3607], ["O", 0.3113, 0.5215, 0.6826], ["O", 0.6627, 0.0975, 0.4375], ["Si", 0.8605, 0.0391, 0.8942], ["O", 0.2132, 0.087, 0.2954], ["O", 0.6539, 0.1863, 0.6422], ["O", 0.8532, 0.1925, 0.4204], ["Si", 0.6686, 0.4171, 0.8222], ["Si", 0.4947, 0.9431, 0.6945], ["O", 0.5278, 0.8411, 0.7716], ["O", 0.9855, 0.5276, 0.8746], ["Nb", 0.2137, 0.715, 0.4708], ["O", 0.5381, 0.927, 0.202], ["O", 0.4695, 0.1449, 0.5397], ["O", 0.0398, 0.2306, 0.5191], ["O", 0.8363, 0.4968, 0.0488], ["Si", 0.5479, 0.6836, 0.018], ["Si", 0.4947, 0.7128, 0.7771], ["O", 0.3614, 0.6995, 0.7808], ["Nb", 0.4219, 0.5483, 0.4228], ["Si", 0.7599, 0.2005, 0.7218], ["Si", 0.359, 0.2185, 0.5361], ["O", 0.041, 0.595, 0.3001], ["O", 0.9544, 0.7297, 0.7969], ["O", 0.7458, 0.5435, 0.612], ["O", 0.4559, 0.0384, 0.7772], ["Si", 0.7481, 0.108, 0.1012], ["O", 0.3886, 0.7344, 0.4783], ["O", 0.1696, 0.3679, 0.6247], ["Si", 0.1331, 0.6574, 0.2247], ["O", 0.765, 0.1168, 0.2337], ["O", 0.3073, 0.2629, 0.1988], ["O", 0.3452, 0.1497, 0.9185], ["O", 0.4666, 0.9308, 0.4083], ["Nb", 0.1841, 0.9351, 0.2901], ["O", 0.1493, 0.2151, 0.9245], ["O", 0.5841, 0.8101, 0.0318], ["O", 0.8355, 0.9089, 0.8686], ["O", 0.8529, 0.0778, 0.0235], ["Si", 0.0209, 0.8389, 0.1097], ["O", 0.5882, 0.4513, 0.7218], ["O", 0.6664, 0.0108, 0.0644], ["Si", 0.3828, 0.8665, 0.489], ["O", 0.7022, 0.2278, 0.0626], ["O", 0.2464, 0.169, 0.5939], ["O", 0.3815, 0.336, 0.5969], ["O", 0.3051, 0.3451, 0.002], ["O", 0.181, 0.7545, 0.3059], ["O", 0.8305, 0.9726, 0.3722]]}, "structure_after_r2scan": {"lattice_angstrom": [[12.223, 0.163, 0.079], [0.163, 12.022, -0.139], [0.079, -0.139, 12.235]], "sites_fractional": [["O", 0.2529, 0.8896, 0.4492], ["O", 0.8786, 0.3762, 0.5478], ["O", 0.5519, 0.6541, 0.6733], ["O", 0.2839, 0.3383, 0.7991], ["Si", 0.8955, 0.7941, 0.9057], ["Si", 0.5969, 0.1006, 0.5575], ["Si", 0.6115, 0.5403, 0.6274], ["Si", 0.3166, 0.1764, 0.2934], ["O", 0.4224, 0.414, 0.3635], ["O", 0.7803, 0.1084, 0.8188], ["O", 0.739, 0.5247, 0.8657], ["Si", 0.5614, 0.9369, 0.0663], ["O", 0.3962, 0.9124, 0.609], ["O", 0.6469, 0.6087, 0.0531], ["O", 0.6025, 0.3775, 0.9315], ["Si", 0.0416, 0.1907, 0.8545], ["Si", 0.2555, 0.6448, 0.7181], ["O", 0.0673, 0.7075, 0.1299], ["O", 0.8624, 0.1843, 0.6378], ["Si", 0.2692, 0.2657, 0.908], ["O", 0.1224, 0.9149, 0.1501], ["Si", 0.7756, 0.0959, 0.3671], ["O", 0.3298, 0.9039, 0.2405], ["Si", 0.3742, 0.3372, 0.1121], ["O", 0.9198, 0.873, 0.1903], ["O", 0.2273, 0.7304, 0.6225], ["Si", 0.2826, 0.3919, 0.6793], ["O", 0.4245, 0.0981, 0.2683], ["O", 0.2475, 0.5934, 0.1797], ["O", 0.5657, 0.1676, 0.9067], ["O", 0.7518, 0.32, 0.7795], ["O", 0.5306, 0.6546, 0.8861], ["O", 0.4393, 0.6218, 0.2845], ["Si", 0.868, 0.5091, 0.5728], ["O", 0.1382, 0.6248, 0.7742], ["O", 0.5953, 0.9779, 0.6118], ["O", 0.0639, 0.4195, 0.072], ["O", 0.4682, 0.996, 0.992], ["O", 0.9528, 0.2857, 0.8983], ["Si", 0.9212, 0.8848, 0.324], ["Si", 0.4403, 0.9645, 0.2766], ["Si", 0.4614, 0.0883, 0.8968], ["O", 0.0399, 0.9321, 0.3586], ["O", 0.4123, 0.4599, 0.1424], ["O", 0.9923, 0.8352, 0.9858], ["O", 0.896, 0.566, 0.4577], ["O", 0.3226, 0.2307, 0.4132], ["O", 0.552, 0.5181, 0.5129], ["Si", 0.5889, 0.2637, 0.9978], ["O", 0.816, 0.7064, 0.9644], ["Si", 0.1308, 0.2343, 0.6153], ["Si", 0.9768, 0.6513, 0.4024], ["O", 0.2676, 0.573, 0.4451], ["O", 0.0649, 0.6954, 0.4902], ["O", 0.9891, 0.0697, 0.8689], ["O", 0.4867, 0.2687, 0.082], ["O", 0.4321, 0.6666, 0.0791], ["Si", 0.0066, 0.6102, 0.7722], ["Nb", 0.96, 0.4243, 0.9809], ["O", 0.9542, 0.5518, 0.6647], ["Si", 0.3809, 0.5871, 0.1708], ["Si", 0.7599, 0.5869, 0.9843], ["O", 0.0757, 0.1981, 0.7278], ["Si", 0.9074, 0.2446, 0.5296], ["O", 0.9053, 0.7595, 0.3659], ["O", 0.3046, 0.5232, 0.6778], ["O", 0.663, 0.0989, 0.4408], ["Si", 0.863, 0.0421, 0.8991], ["O", 0.2123, 0.0913, 0.2939], ["O", 0.6522, 0.1801, 0.6492], ["O", 0.8537, 0.1899, 0.4205], ["Si", 0.6693, 0.4183, 0.8245], ["Si", 0.4949, 0.9411, 0.6906], ["O", 0.521, 0.839, 0.7695], ["O", 0.9891, 0.5293, 0.8744], ["Nb", 0.2176, 0.7179, 0.4701], ["O", 0.5356, 0.9233, 0.1949], ["O", 0.47, 0.1415, 0.542], ["O", 0.0393, 0.2226, 0.5215], ["O", 0.8373, 0.5017, 0.0518], ["Si", 0.5452, 0.6863, 0.0135], ["Si", 0.4875, 0.7106, 0.7765], ["O", 0.3549, 0.7001, 0.7834], ["Nb", 0.4277, 0.5443, 0.4186], ["Si", 0.7602, 0.1969, 0.7229], ["Si", 0.3576, 0.2143, 0.5376], ["O", 0.0492, 0.5903, 0.3026], ["O", 0.9472, 0.7306, 0.7977], ["O", 0.7436, 0.5452, 0.6093], ["O", 0.4593, 0.0414, 0.7731], ["Si", 0.7454, 0.1107, 0.1048], ["O", 0.3911, 0.7363, 0.4731], ["O", 0.1643, 0.3649, 0.6266], ["Si", 0.1375, 0.6544, 0.2269], ["O", 0.7604, 0.1188, 0.2367], ["O", 0.3071, 0.2707, 0.2036], ["O", 0.3499, 0.159, 0.9119], ["O", 0.4649, 0.9328, 0.4024], ["Nb", 0.183, 0.9377, 0.2903], ["O", 0.1501, 0.2142, 0.9234], ["O", 0.5829, 0.8134, 0.0189], ["O", 0.8355, 0.9115, 0.8772], ["O", 0.8527, 0.0821, 0.0282], ["Si", 0.0233, 0.8339, 0.112], ["O", 0.591, 0.4509, 0.7237], ["O", 0.667, 0.0123, 0.0658], ["Si", 0.3836, 0.87, 0.4844], ["O", 0.697, 0.2308, 0.0662], ["O", 0.2462, 0.1637, 0.5933], ["O", 0.3765, 0.3326, 0.601], ["O", 0.2965, 0.3487, 0.0076], ["O", 0.1804, 0.7551, 0.308], ["O", 0.8279, 0.9703, 0.3719]]}, "run_times": ["r²SCAN and HSE06 on the channel's crystal in our DFT code (8 atoms): 26 s on 16 vCPUs (Intel Xeon).", "melt, quench and vibrations of the glass with PET-MAD, 6 runs (113 atoms): 2,603 to 3,051 s each on 4 vCPUs (AMD EPYC).", "r²SCAN relaxation of the glass in our DFT code, 6 runs (113 atoms): 96 to 999 s each on 16 vCPUs (AMD EPYC, Intel Xeon).", "levels of the glass in our DFT code, once with HSE06 and twice with dielectric-dependent PBE0, 6 runs (113 atoms): 192 to 512 s each on 16 vCPUs (AMD EPYC, Intel Xeon).", "melt and quench of the insulator on the channel with PET-MAD, 10 runs (229 atoms): 952 to 2,413 s each on 16 vCPUs (AMD EPYC).", "r²SCAN relaxation of the stack in our DFT code, 10 runs (229 atoms): 85 to 433 s each on 16 vCPUs (AMD EPYC, Intel Xeon)."]}